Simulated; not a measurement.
{"formula": "Na2BeGeO4", "space_group": "P2_1/c", "property": "dielectric response", "method": {"name": "r²SCAN perturbation theory, at 0 K", "program": "dft", "known_error": "In our tests against measurements, in r²SCAN, electronic permittivities of main-group and closed-shell compounds were typically 4% too high (65 crystals), and static ones under 20 were 4% off (85, mostly measured at room temperature)."}, "notes": ["The indices and the reflectance, at normal incidence, hold well below the gap and above the vibrations, and the polarisability is by Clausius and Mossotti's relation. A single permittivity is a mean over directions, and the single index and the reflectance follow from the mean electronic permittivity. The principal indices are listed lowest first, and the birefringence is their spread.", "Tensors have x along a and y in the plane of a and b, and a Born tensor is that of the atom at its site's listed position, with a row for each direction of the field. An element's sites are numbered in the structure's order.", "The listed frequencies are harmonic, at Γ and transverse, with each degenerate set given once. Stability away from Γ wasn't calculated.", "The remaining notes are on the crystal's structure and ground state.", "The gap in r²SCAN is typically 20 to 30% too narrow, by our tests."], "values": {"static_permittivity": 6.99, "electronic_permittivity": 2.7, "ionic_permittivity": 4.29, "refractive_index": 1.64, "principal_refractive_indices": [1.634, 1.647, 1.648], "birefringence": 0.014, "reflectance_below_the_gap": 0.059, "electronic_polarisability_Å3_per_formula_unit": 7.85, "static_permittivity_tensor": [[5.1, 0, -0.24], [0, 7.47, 0], [-0.24, 0, 8.4]], "electronic_permittivity_tensor": [[2.68, 0, -0.02], [0, 2.71, 0], [-0.02, 0, 2.7]], "born_charges_e": [{"site": "Na1", "mean": 1.03, "tensor": [[1.05, 0, 0.01], [-0.06, 1.02, 0.02], [-0.04, 0.01, 1.02]]}, {"site": "Na2", "mean": 1.08, "tensor": [[1.1, 0.01, 0], [0.03, 1.06, -0.09], [0, -0.01, 1.07]]}, {"site": "Be", "mean": 1.89, "tensor": [[1.82, 0.13, -0.14], [-0.33, 1.88, 0.18], [0.21, 0.19, 1.97]]}, {"site": "Ge", "mean": 2.96, "tensor": [[3.01, -0.06, 0.06], [0.07, 2.98, -0.04], [-0.08, -0.02, 2.89]]}, {"site": "O1", "mean": -1.64, "tensor": [[-2.07, 0.16, -0.13], [0.15, -1.43, 0.02], [-0.11, 0.03, -1.42]]}, {"site": "O2", "mean": -1.74, "tensor": [[-1.67, -0.34, 0.11], [-0.5, -2.19, 0.22], [0.12, 0.23, -1.35]]}, {"site": "O3", "mean": -1.73, "tensor": [[-1.67, 0.08, -0.35], [-0.02, -1.33, -0.06], [-0.49, -0.06, -2.18]]}, {"site": "O4", "mean": -1.86, "tensor": [[-1.59, 0.46, 0.44], [0.38, -1.99, -0.2], [0.38, -0.2, -2.01]]}], "infrared_active_frequencies_cm-1": [90, 111, 117, 135, 153, 159, 169, 169, 181, 194, 197, 203, 212, 238, 240, 256, 267, 272, 278, 294, 303, 326, 336, 356, 374, 391, 394, 410, 427, 487, 505, 650, 664, 680, 684, 705, 733, 759, 765, 767, 775, 780, 823, 873, 912], "permittivity_that_each_adds": [0.0, 0.02, 0.0, 0.0, 0.95, 0.07, 0.36, 0.01, 0.05, 0.05, 0.23, 0.0, 0.2, 0.15, 0.02, 0.0, 0.01, 0.17, 0.02, 0.06, 0.07, 0.21, 0.02, 0.01, 0.15, 0.07, 0.13, 0.18, 0.02, 0.07, 0.03, 0.03, 0.04, 0.09, 0.09, 0.05, 0.08, 0.17, 0.18, 0.0, 0.09, 0.05, 0.02, 0.0, 0.09], "other_optical_frequencies_cm-1": [104, 105, 124, 131, 142, 152, 158, 164, 178, 184, 190, 190, 209, 209, 214, 222, 236, 239, 276, 281, 284, 290, 293, 307, 331, 356, 359, 365, 401, 416, 480, 491, 500, 523, 558, 559, 687, 695, 715, 717, 779, 786, 804, 809, 810, 882, 889, 906], "highest_polar_longitudinal_frequency_cm-1": 988}, "structure": {"cell": {"a": 7.221, "b": 4.996, "c": 10.088, "beta": 90.29}, "sites": [["Na", "4e", 0.0009, 0.2096, 0.3906], ["Na", "4e", 0.2606, 0.6844, 0.3627], ["Be", "4e", 0.4995, 0.6566, 0.0871], ["Ge", "4e", 0.279, 0.1557, 0.1601], ["O", "4e", 0.0517, 0.2379, 0.1222], ["O", "4e", 0.3123, 0.6882, 0.6269], ["O", "4e", 0.3142, 0.218, 0.3306], ["O", "4e", 0.4545, 0.171, 0.5747]], "relaxed_in": "r²SCAN", "starting_structure": "a calculated one from the Materials Project"}, "ground_state": {"method": "r²SCAN", "program": "dft", "energy_above_hull_meV_per_atom": 0, "magnetic_order": "none"}, "notes_on_the_results": {"notes": ["Of the 4.29 that the ions add to the mean permittivity, 0.95 comes from the vibration at 153 cm⁻¹ (kinetic energy 76% Na and 14% O) and 0.36 from that at 169 cm⁻¹ (79% Na). The polar vibrations' mean frequency, weighted by what each adds and taken over inverse squares, is 225 cm⁻¹.", "The lowest optical vibration's kinetic energy is 47% Na, 34% O and 16% Ge, and the highest one's 52% Be and 48% O.", "The structure's symmetry forbids piezoelectricity."]}, "run_times": {"this_property": ["r²SCAN DFPT Γ-point phonons, permittivity and Born charges with their ground state (32 atoms, 32 k-points, further k-points of its own for the field's response): 74 s on 16 vCPUs (AMD EPYC)."]}}